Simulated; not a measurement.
{"formula": "ZnFeF5", "space_group": "P-1", "property": "magnetic ground state among collinear orders", "method": {"name": "r²SCAN+U (U = 2.5 eV on Fe)", "program": "dft", "known_error": "On oxides and halides with a U in our tests, it told rightly whether a magnet has a net moment or is an antiferromagnet in 158 of 184, missed measured ordered moments by 0.3 μB on average, and gave an order to 10 of 11 that really have none. Its competing phases and elements may have used any of our builds. Put on one zero, their energies agreed within 0.13 meV per atom in nine of ten, but about one magnetic run in fifty ended in another state."}, "notes": ["The moments are spins alone, and a site's is that within a sphere whose radius is about 0.4 of its atom's shortest bond.", "A label such as Fe1 counts that element's sites, in the structure's order.", "In our tests on five chlorides and bromides, the gap in r²SCAN with a U was up to 1.5 eV too narrow. We have tested no fluoride, whose gap may be several eV too narrow."], "caution": "Some of these results are doubtful; see the notes after them.", "structure": {"cell": {"a": 5.16, "b": 5.328, "c": 7.299, "alpha": 109.25, "beta": 97.06, "gamma": 107.26}, "sites": [["Zn", "2i", 0.4742, 0.2491, 0.7659], ["Fe", "1a", 0, 0, 0], ["Fe", "1g", 0, 0.5, 0.5], ["F", "2i", 0.1011, 0.8508, 0.7452], ["F", "2i", 0.1779, 0.3367, 0.6488], ["F", "2i", 0.2852, 0.9095, 0.1294], ["F", "2i", 0.2879, 0.3481, 0.0332], ["F", "2i", 0.3417, 0.7009, 0.4502]], "relaxed_in": "r²SCAN+U (U = 2.5 eV on Fe)", "starting_structure": "a calculated one from the Materials Project"}, "values": {"magnetic_order": "antiferromagnetic", "kind_of_order_is_decided_in_this_method": true, "net_moment_μB_per_formula_unit": 0.0, "site_moments_μB": {"Fe1": [4.08, -4.08], "Fe2": [4.07, -4.07], "F4": [0.08, -0.08], "F5": [0.09, -0.09], "F2": [0.09, -0.09], "F3": [0.09, -0.09]}, "list_of_orders": [{"order": "the ground state's order (spins opposed in all of the Fe–Fe pairs at 3.74 Å, half at 5.22 Å, all at 6.15 Å and half at 7.42 Å)", "energy_meV_per_magnetic_atom": -30}, {"order": "spins opposed in all of the Fe–Fe pairs at 3.74 Å, half at 5.22 Å, none at 6.15 Å and all at 7.42 Å", "energy_meV_per_magnetic_atom": -29}, {"order": "spins opposed in all of the Fe–Fe pairs at 3.74 Å, half at 5.22 Å, none at 6.15 Å and none at 7.42 Å", "energy_meV_per_magnetic_atom": -29}, {"order": "spins opposed in half of the Fe–Fe pairs at 3.74 Å, 3/4 at 5.22 Å, none at 6.15 Å and none at 7.42 Å", "energy_meV_per_magnetic_atom": -17.6}, {"order": "parallel spins", "energy_meV_per_magnetic_atom": 0}]}, "ground_state": {"method": "r²SCAN+U", "program": "dft", "energy_above_hull_meV_per_atom": 54}, "notes_on_the_results": {"notes": ["By their coarse meshes of k-points, the list's energies can be several meV off.", "The crystal's relaxation began in space group C2/c with 14 atoms in the primitive cell, and didn't keep that symmetry.", "Spins are opposed in all of the Fe1–Fe2 pairs at 3.74 Å and in all of the Fe1–Fe1 pairs at 5.16 Å. The spins form alternating (1 0 −2) layers, 3.1 Å apart. The pairs that F bridges at over 140° are Fe–F–Fe at 3.74 Å (142°), all opposed.", "This is the lowest state found from nine collinear starts. The list's distances and energies, per Fe, are from rougher runs with fewer k-points, on the structure relaxed from parallel spins. With the two compared states relaxed and with the full k-points, this state lies 36 meV per Fe below parallel spins. The list leaves out further states, from −14.7 up."]}}